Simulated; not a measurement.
{"formula": "Y3MgZn4", "space_group": "R-3m", "property": "surface energy and work function", "of": {"face": "(0 0 0 1)", "terminations": ["half a plane of Zn, with Y at 1.00 Å beneath it as cut", "half a plane of Zn, with Y at 1.18 Å beneath it as cut"]}, "method": {"name": "r²SCAN on a slab", "program": "dft", "known_error": "In our r²SCAN tests, work functions were 0.2 eV too low on average and up to 0.7 (37 faces of 16 crystals), and five elements' mean surface energies within 21% of measurement; compounds' are untested."}, "notes": ["The surface stress is rough: in our test on one face of a metal, it went from 0.8 to 1.9 N/m with the mesh and the thickness.", "The cut leaves half of one plane on each side, and a face that ends in a whole plane can have very different values.", "The cut breaks 26.3 Y–Zn (3.01 to 3.17 Å), 14.3 Y–Y (3.58 Å) and 2.4 Mg–Zn (3.09 Å) bonds per nm², for the two new faces together.", "The slab's two sides differ, so its energy and stress are their means, and any pair of numbers is in the order of the terminations.", "The slab is bare and stoichiometric. A learned potential (PET-OMat) chose its cut and starting positions, from which r²SCAN relaxed it, with its middle held. A reconstruction may have been missed, and no other thickness was tried."], "structure": {"cell": {"a": 4.915, "c": 24.504}, "sites": [["Y", "3a", 0, 0, 0], ["Y", "6c", 0, 0, 0.2445], ["Mg", "3b", 0, 0, 0.5], ["Zn", "6c", 0, 0, 0.1248], ["Zn", "6c", 0, 0, 0.3741]], "relaxed_in": "r²SCAN", "starting_structure": "a calculated one from the Alexandria database", "slab": {"atoms": 32, "thickness_A": 16.3, "surface_cell": {"a": 4.91, "b": 8.51, "gamma": 90.0}}}, "values": {"mean_surface_energy_J_per_m2": 1.19, "work_function_eV": [3.2, 3.28], "mean_tensile_surface_stress_averaged_over_directions_N_per_m": 1.7, "outer_atoms_move_out_from_slab_middle_A": [{"Zn": -0.41}, {"Zn": -0.61}]}, "ground_state": {"method": "r²SCAN", "program": "dft", "energy_above_hull_meV_per_atom": 35, "magnetic_order": "none"}, "notes_on_the_results": {"notes": ["Another cut of this face gives 1.23 J/m², as the mean of its two sides.", "Another cut of this face gives 1.19 J/m²."]}, "run_times": {"this_property": ["The learned potential PET-OMat, first guess at the structure, which DFT may not use (8 atoms): 7 s on 4 vCPUs (AMD EPYC).", "The learned potential PET-OMat, screening and relaxations of candidate slabs, 3 runs (at most 112 atoms): from 33 s (1 face) to 3.7 min (15 faces) on 16 vCPUs (AMD EPYC), summing to 5.3 min.", "r²SCAN relaxation in a fixed cell, 7 runs (cell with vacuum): from 24 s (16 atoms, 64 k-points, 4 steps) to 2.1 min (24 atoms, 64 k-points, 6 steps) on 16 vCPUs (Intel Xeon), summing to 11 min.", "r²SCAN single point, 11 runs: from 15 s (16 atoms, 121 k-points, cell with vacuum) to 4.3 min (48 atoms, 44 k-points, cell with vacuum) on 16 vCPUs (Intel Xeon), summing to 15 min.", "r²SCAN single point (8 atoms, 968 k-points): 60 s on 4 vCPUs (Intel Xeon).", "Together these used 8.5 vCPU-hours.", "These runs were for 7 cuts of its faces together."]}}